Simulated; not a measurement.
{"formula": "Li2S", "space_group": "Fm-3m", "property": "a structure, formation energy and energy above competing phases from up to four learned potentials", "method": {"name": "a look by learned potentials, starting from the crystal as relaxed in r²SCAN", "program": "UPET 0.3.1; MACE 0.3.16; ASE 3.30", "run_in": "the learned potential PET-MAD", "as_run": ["Learned potentials relaxed the crystal again, with its symmetry kept, so the structure and all values here come from their relaxations and not from DFT's. They give no moments and no gap. This is PET-MAD's structure."], "in_general": "Up to four learned potentials, and not DFT, relax the crystal, its elements and its likeliest competing phases: PET-MAD 1.6 and PET-OMATPES, which learned r²SCAN, and PET-OMat and MACE-MPA-0, which learned PBE. The first that suits it gives the values. None has dispersion or tells magnetic orders apart. For nine in ten dense, nonmagnetic crystals, volume was within 1% of r²SCAN's, and energy above competing phases within 25 meV per atom. ASE relaxes each structure, and our own scripts compare their energies. A gas is taken as a solid, with a fixed correction to r²SCAN's gas in the potentials that learned that functional."}, "notes": ["potential | learned from | space group | volume (Å³ per atom) | formation energy (eV per atom) | height above the lowest mixture (meV per atom)", "Fixed settings of the potentials' relaxations of a crystal and its competing phases, unless a run says otherwise: BFGS moves the atoms and the cell together, in steps of up to 0.15 Å, until the forces are under 0.003 eV/Å or ten energies in a row lie within 0.04 meV per atom. It stops after 300 steps, or fewer in a cell of over 20 atoms, and has then settled only if its energy moved by under 2 meV per atom in the last fifth of those steps."], "values": {"volume_in_a_learned_potential_at_its_own_relaxed_structure_in_Å³_per_atom": 15.35, "formation_energy_in_a_learned_potential_at_its_own_relaxed_structures_in_eV_per_atom": -1.515, "energy_above_competing_phases_in_a_learned_potential_at_its_own_relaxed_structures_in_meV_per_atom": -796}, "structure": {"cell": {"a": 5.69}, "sites": [["Li", "8c", 0.25, 0.25, 0.25], ["S", "4a", 0, 0, 0]], "relaxed_in": "r²SCAN", "starting_structure": "a measured one from the Crystallography Open Database"}, "notes_on_the_results": {"notes": ["Learned potentials relaxed the crystal again, with its symmetry kept, so the structure and all values here come from their relaxations and not from DFT's. They give no moments and no gap. This is PET-MAD's structure.", "Relaxed Li₂S: space group Fm-3m, 3 atoms in the primitive cell, 15.35 Å³ per atom, 1.66 g/cm³", "{\"group\": \"Fm-3m\", \"cell\": {\"a\": 5.69}, \"sites\": [[\"Li\", \"8c\", 0.25, 0.25, 0.25], [\"S\", \"4a\", 0, 0, 0]]}", "Neighbours: Li has 4 S at 2.46 Å [LiS₄ tetrahedron]. S has 8 Li at 2.46 Å [SLi₈ cube]. The shortest Li–Li distance is 2.85 Å.", "PET-MAD | r²SCAN | Fm-3m | 15.35 | −1.515 | −796", "PET-OMATPES | r²SCAN | Fm-3m | 15.22 | −1.530 | −795", "PET-OMat | PBE | Fm-3m | 15.41 | −1.352 | −710", "MACE-MPA-0 | PBE | Fm-3m | 15.67 | −1.337 | −705", "Each potential's energies are on its own scale. It relaxed the elements too, and the listed phases that were likeliest to compete: 3 compounds of other formulas. In PET-MAD the energy above these competing phases is −796 meV per atom, which is the height above the mixture.", "In PET-MAD, the lowest mixture is 67% Li₂S₂ (structure by analogy, space group P6_3/mmc) and 33% elemental Li (space group Im-3m), by atoms. In PET-OMATPES, PET-OMat and MACE-MPA-0, it is 67% Li₂S₂ (from OQMD, space group P4_2/mnm) and 33% elemental Li (space group Im-3m), by atoms.", "Relaxing the crystal took 0 steps in PET-MAD, 2 steps in PET-OMATPES, 2 steps in PET-OMat and 2 steps in MACE-MPA-0."]}, "run_times": {"this_calculation": ["The learned potentials MACE-MPA-0, PET-MAD, PET-OMat and PET-OMATPES, relaxation in each, 7 runs: from 16 s (3 atoms) to 1.9 min (32 atoms) on 4 vCPUs, summing to 4.0 min."]}}